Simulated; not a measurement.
{"material": "amorphous SiO₂/largely crystalline HfO₂ with an oxide layer of 50% Sc and 50% W", "family": "dipole layers between amorphous silica and largely crystalline hafnia", "design": {"dopant": "W", "codopant": "Sc", "share": 50}, "added_cations_1e14_per_cm2": {"Sc": 3.63, "W": 3.63}, "method": "Learned potentials made this structure. NEP89 quenched the two films, and PET-MAD relaxed them, and then, with every mass set to 25 u, melted the middle of the stack at 5000 K, held it at 3200 K for 4.5 ps, cooled it to 1400 K in 9 ps and then to 100 K, and relaxed it. r²SCAN at 500 eV (PAW, Γ point, dipole correction) then relaxed it for up to 12 steps, towards 0.12 eV/Å. Atoms tagged 0 stayed where the potentials put them, and those tagged 2 moved as one body. The undoped stacks' and crystalline oxides' values were calculated beforehand in the DFT code, with the same PAW files. A threshold shift is the vacuum step of a blank, which is the same stack with a layer of HfO₂, less this stack's.", "check_against_measurements": "This method missed its check: for six elements, differences between mean shifts were 0.32 V off, where 0.25 was allowed and predicting no change gives 0.44. That supports a large change's direction, and not its size. The other quantities are unchecked. Measured with Sc alone, in other stacks: −0.05 V for a whole film of its oxide, with fixed charge taken out (Adachi et al., ECS Transactions 11(4), 157, 2007). No measured shift was compared for W.", "limits": "There is no silicon channel, gate metal or fixed charge, and the layer was put at the interface by hand. The potentials have no explicit long-range electrostatics. PET-MAD's energies favour large dipoles more than r²SCAN's do, so it probably exaggerates differences between layers. The slab's free faces can set its gap. The melt's height is fixed by an assumed volume for each oxide, which the added thickness mostly repeats.", "note": "This is one small glass. Its step scatters from glass to glass by 0.6 to 1.2 V, depending on the layer, so only the mean of many is a prediction. A state's shares are as the DFT code divides it among the atoms, and another division would give other shares.", "zero_of_the_shifts": "The blank only adds HfO₂ to HfO₂, which should shift nothing, yet its vacuum step lies 0.26 ± 0.05 V from that of the stack with no layer, for an unknown cause. So the zero of these shifts is unsure by about that much, and those from the blank were mostly more negative than the measured ones. This layer's mean shift is negative from the blank and positive from the stack with no layer, so the calculation doesn't show which way it moves a threshold.", "threshold_shift_of_all_cells_V": {"mean": -0.121, "standard_error": 0.074, "cells": 128, "mean_from_the_stack_with_no_layer": 0.144}, "r2SCAN": {"vacuum_step_hafnia_less_silica_eV": -2.532, "slab_gap_eV": 3.137, "highest_filled_state_shares": {"O": 0.97, "Si": 0.03, "Hf": 0.0, "Sc": 0.0, "W": 0.0}, "lowest_empty_state_shares": {"O": 0.38, "Si": 0.0, "Hf": 0.03, "Sc": 0.04, "W": 0.55}, "threshold_shift_V": 0.588, "largest_force_left_eV_per_angstrom": 0.062, "dopants": {"Sc": {"effective_coordination_number": 4.83, "oxygen_bond_angstrom": 2.067, "share_of_its_oxygens_on_Si": 0.21, "share_of_its_oxygens_on_Hf": 0.37}, "W": {"effective_coordination_number": 4.3, "oxygen_bond_angstrom": 1.813, "share_of_its_oxygens_on_Si": 0.05, "share_of_its_oxygens_on_Hf": 0.42}}, "Si_O_Si_bridges": 46, "oxygens_on_one_Si": 4, "O_O_bonds": 0}, "structure_from_the_learned_potentials": {"cell_angstrom": [10.5, 10.5, 30.0], "elements": "O O O O O Si Si O Si Si Si Si O O O O O O Si O O O Si O Si Si O Si Si O O O O O O Si O O O O Si O O O O Si Si Si O O O Si Si Si O O O O O O O Si O O O Si O O Si Si O O Hf Hf O Hf Hf O Hf O O O O O Hf O O O O Hf O O Hf Hf Hf Hf Hf O Hf O O Hf Hf O O O O O O O O Hf O O Hf O Hf O O O O O Hf O O Hf O O O O O Hf O O O O Hf O Hf O O O Hf O O O Sc O O O Sc O O O O W O W Sc O W O O O W O O O O Sc", "tags": "11100010101011010011110001001100010111001110101101010011110111000111000021212112221112111112212111112221211122222222222121111112212221112112122211111111111111111111111111", "positions_angstrom": [[7.379, 0.578, 9.977], [1.288, 7.854, 9.878], [9.741, 8.435, 12.749], [3.056, 2.138, 5.44], [9.836, 2.84, 7.733], [6.588, 8.017, 8.689], [9.176, 6.964, 12.197], [6.633, 6.939, 7.485], [2.813, 8.252, 9.528], [5.746, 5.693, 6.997], [5.943, 3.438, 11.46], [9.728, 3.36, 6.178], [9.492, 9.617, 10.474], [5.642, 8.445, 17.117], [7.892, 8.933, 8.535], [2.618, 1.501, 11.75], [4.562, 0.267, 6.607], [6.863, 2.815, 7.673], [6.278, 6.547, 11.548], [0.439, 3.143, 11.993], [7.2, 2.484, 11.857], [6.367, 7.329, 10.127], [1.737, 2.535, 6.274], [1.404, 1.349, 7.35], [3.181, 6.99, 6.853], [0.543, 6.43, 10.07], [0.522, 5.616, 8.682], [4.098, 9.515, 7.474], [9.507, 9.91, 12.055], [4.11, 1.006, 13.944], [2.936, 9.624, 8.625], [5.341, 8.984, 8.363], [10.031, 4.957, 6.303], [8.864, 0.333, 17.07], [1.696, 6.51, 6.452], [0.993, 1.706, 11.462], [3.563, 8.481, 10.95], [4.909, 9.118, 13.316], [3.284, 7.019, 8.487], [5.412, 4.876, 8.359], [4.122, 1.558, 12.413], [0.621, 1.626, 9.862], [2.572, 8.028, 13.43], [1.871, 3.975, 7.042], [4.661, 3.105, 12.412], [6.883, 3.196, 6.078], [0.64, 4.699, 12.482], [4.855, 10.17, 14.557], [3.531, 8.483, 6.351], [1.54, 4.644, 13.788], [0.426, 2.668, 5.318], [3.911, 8.1, 12.514], [5.512, 3.273, 8.473], [0.095, 1.511, 8.305], [9.549, 6.772, 10.614], [6.386, 4.954, 11.344], [1.273, 5.508, 11.198], [9.826, 5.641, 12.905], [6.562, 4.777, 5.948], [5.348, 0.69, 11.694], [8.025, 0.031, 12.44], [8.538, 10.158, 9.306], [9.449, 0.382, 8.207], [4.343, 6.039, 6.273], [8.344, 2.953, 5.47], [6.972, 0.903, 11.524], [5.46, 2.891, 10.003], [4.879, 6.796, 12.317], [0.892, 5.282, 7.143], [4.426, 1.811, 6.231], [4.299, 2.592, 7.654], [5.72, 2.302, 5.383], [7.349, 1.804, 24.252], [2.223, 0.08, 19.074], [2.096, 0.66, 24.672], [0.38, 8.111, 20.481], [3.848, 1.811, 24.252], [5.627, 9.446, 21.045], [8.965, 0.259, 19.301], [2.093, 5.914, 24.68], [0.346, 3.064, 22.673], [9.096, 8.354, 24.621], [5.533, 6.912, 20.662], [2.161, 6.899, 20.675], [3.828, 2.834, 20.597], [5.601, 0.66, 24.675], [5.718, 5.376, 17.129], [3.877, 4.142, 19.031], [4.044, 9.43, 19.041], [7.346, 2.856, 20.59], [7.23, 9.491, 18.971], [0.343, 5.589, 22.865], [3.844, 7.064, 24.249], [9.11, 5.496, 19.312], [9.096, 9.722, 23.143], [5.76, 5.439, 19.202], [7.365, 8.07, 20.516], [5.588, 4.211, 20.963], [0.271, 2.797, 20.504], [0.419, 6.724, 18.905], [9.094, 5.912, 24.682], [0.345, 1.807, 24.252], [5.597, 9.725, 23.147], [5.55, 1.686, 20.969], [5.596, 5.916, 24.679], [2.218, 9.451, 20.937], [9.002, 9.438, 20.956], [2.12, 4.192, 20.964], [7.348, 0.339, 22.854], [5.595, 3.102, 24.627], [9.097, 3.099, 24.635], [2.095, 9.728, 23.143], [2.093, 8.355, 24.615], [0.345, 8.315, 22.662], [7.346, 7.061, 24.252], [0.345, 0.342, 22.857], [9.096, 4.471, 23.16], [7.355, 3.062, 22.673], [5.592, 8.356, 24.621], [7.382, 6.691, 19.018], [3.847, 8.316, 22.663], [4.02, 1.475, 18.898], [2.0, 5.396, 19.178], [7.393, 4.206, 19.095], [9.086, 1.649, 20.824], [5.647, 0.313, 19.523], [8.188, 7.748, 15.37], [7.351, 8.311, 22.665], [3.845, 5.588, 22.866], [10.278, 2.53, 15.756], [3.849, 0.342, 22.859], [5.596, 4.476, 23.157], [2.098, 3.101, 24.627], [10.279, 1.717, 18.611], [9.084, 4.204, 21.007], [2.003, 1.681, 20.401], [0.344, 7.063, 24.249], [4.142, 5.051, 14.726], [3.84, 8.029, 20.609], [9.095, 0.655, 24.673], [0.354, 9.756, 19.238], [7.348, 5.588, 22.866], [2.093, 4.474, 23.156], [3.848, 3.064, 22.67], [0.211, 0.496, 12.279], [9.247, 8.367, 17.63], [2.217, 5.512, 15.325], [9.163, 6.953, 20.753], [7.576, 7.016, 12.394], [3.276, 7.155, 15.993], [3.241, 2.856, 17.428], [2.205, 9.05, 17.482], [1.886, 1.319, 17.353], [3.788, 6.872, 18.647], [0.654, 7.152, 15.616], [5.482, 4.356, 15.651], [4.839, 2.767, 16.28], [9.491, 7.142, 16.415], [7.41, 9.362, 16.539], [0.57, 10.339, 15.516], [3.872, 8.229, 17.273], [6.892, 4.223, 14.688], [0.321, 4.235, 19.117], [7.232, 1.474, 19.072], [0.037, 1.145, 16.69], [2.23, 4.616, 17.135], [6.279, 10.335, 15.285], [3.763, 9.642, 15.681], [9.101, 5.57, 17.133], [1.892, 8.834, 15.133]]}, "structure_after_r2SCAN": {"cell_angstrom": [10.5, 10.5, 30.0], "elements": "O O O O O Si Si O Si Si Si Si O O O O O O Si O O O Si O Si Si O Si Si O O O O O O Si O O O O Si O O O O Si Si Si O O O Si Si Si O O O O O O O Si O O O Si O O Si Si O O Hf Hf O Hf Hf O Hf O O O O O Hf O O O O Hf O O Hf Hf Hf Hf Hf O Hf O O Hf Hf O O O O O O O O Hf O O Hf O Hf O O O O O Hf O O Hf O O O O O Hf O O O O Hf O Hf O O O Hf O O O Sc O O O Sc O O O O W O W Sc O W O O O W O O O O Sc", "tags": "11100010101011010011110001001100010111001110101101010011110111000111000021212112221112111112212111112221211122222222222121111112212221112112122211111111111111111111111111", "positions_angstrom": [[7.397, 0.569, 9.972], [1.301, 7.849, 9.904], [9.763, 8.412, 12.734], [3.056, 2.138, 5.44], [9.836, 2.84, 7.733], [6.588, 8.017, 8.689], [9.186, 6.946, 12.181], [6.633, 6.939, 7.485], [2.816, 8.248, 9.513], [5.746, 5.693, 6.997], [5.974, 3.406, 11.448], [9.728, 3.36, 6.178], [9.505, 9.594, 10.459], [5.71, 8.296, 16.925], [7.892, 8.933, 8.535], [2.618, 1.511, 11.742], [4.562, 0.267, 6.607], [6.863, 2.815, 7.673], [6.31, 6.505, 11.518], [0.376, 3.111, 11.928], [7.223, 2.448, 11.851], [6.388, 7.316, 10.121], [1.737, 2.535, 6.274], [1.404, 1.349, 7.35], [3.181, 6.99, 6.853], [0.55, 6.425, 10.063], [0.522, 5.616, 8.682], [4.098, 9.515, 7.474], [9.523, 9.886, 12.036], [4.108, 0.936, 13.899], [2.936, 9.624, 8.625], [5.341, 8.984, 8.363], [10.031, 4.957, 6.303], [8.937, 0.201, 16.899], [1.696, 6.51, 6.452], [0.99, 1.685, 11.44], [3.614, 8.464, 10.904], [4.952, 9.061, 13.244], [3.284, 7.019, 8.487], [5.412, 4.876, 8.359], [4.132, 1.531, 12.378], [0.632, 1.596, 9.85], [2.616, 7.946, 13.346], [1.871, 3.975, 7.042], [4.7, 3.067, 12.416], [6.883, 3.196, 6.078], [0.609, 4.651, 12.429], [4.892, 10.11, 14.477], [3.531, 8.483, 6.351], [1.529, 4.522, 13.714], [0.426, 2.668, 5.318], [3.957, 8.044, 12.444], [5.512, 3.273, 8.473], [0.095, 1.511, 8.305], [9.552, 6.755, 10.603], [6.446, 4.915, 11.327], [1.267, 5.483, 11.183], [9.829, 5.619, 12.897], [6.562, 4.777, 5.948], [5.363, 0.664, 11.671], [8.039, -0.006, 12.427], [8.55, 10.148, 9.298], [9.449, 0.382, 8.207], [4.343, 6.039, 6.273], [8.344, 2.953, 5.47], [6.991, 0.874, 11.514], [5.466, 2.873, 10.001], [4.901, 6.729, 12.272], [0.892, 5.282, 7.143], [4.426, 1.811, 6.231], [4.299, 2.592, 7.654], [5.72, 2.302, 5.383], [7.42, 1.647, 24.043], [2.281, -0.064, 18.871], [2.167, 0.503, 24.462], [0.447, 7.954, 20.271], [3.919, 1.654, 24.042], [5.703, 9.305, 20.834], [9.036, 0.119, 19.108], [2.164, 5.757, 24.47], [0.416, 2.907, 22.464], [9.167, 8.196, 24.412], [5.596, 6.771, 20.46], [2.229, 6.759, 20.482], [3.894, 2.687, 20.388], [5.671, 0.503, 24.466], [5.803, 5.28, 16.936], [3.956, 3.993, 18.832], [4.116, 9.296, 18.839], [7.413, 2.711, 20.38], [7.301, 9.346, 18.753], [0.414, 5.432, 22.656], [3.914, 6.907, 24.04], [9.173, 5.35, 19.107], [9.167, 9.564, 22.934], [5.82, 5.299, 19.003], [7.428, 7.926, 20.303], [5.657, 4.063, 20.762], [0.333, 2.649, 20.298], [0.489, 6.578, 18.708], [9.164, 5.755, 24.473], [0.416, 1.65, 24.043], [5.668, 9.568, 22.937], [5.614, 1.537, 20.766], [5.666, 5.759, 24.47], [2.295, 9.312, 20.729], [9.062, 9.29, 20.748], [2.198, 4.046, 20.761], [7.419, 0.182, 22.645], [5.666, 2.945, 24.417], [9.167, 2.942, 24.426], [2.166, 9.57, 22.934], [2.163, 8.198, 24.406], [0.416, 8.158, 22.453], [7.417, 6.904, 24.042], [0.416, 0.185, 22.648], [9.166, 4.314, 22.951], [7.426, 2.904, 22.464], [5.663, 8.199, 24.412], [7.447, 6.549, 18.823], [3.917, 8.159, 22.454], [4.08, 1.334, 18.695], [2.065, 5.249, 18.982], [7.454, 4.064, 18.892], [9.152, 1.503, 20.635], [5.712, 0.178, 19.319], [8.206, 7.604, 15.19], [7.421, 8.154, 22.456], [3.916, 5.431, 22.657], [10.313, 2.43, 15.593], [3.92, 0.185, 22.65], [5.666, 4.319, 22.948], [2.168, 2.944, 24.418], [10.362, 1.573, 18.438], [9.148, 4.059, 20.8], [2.069, 1.545, 20.197], [0.415, 6.906, 24.04], [4.188, 4.924, 14.573], [3.905, 7.884, 20.402], [9.165, 0.498, 24.464], [0.417, 9.61, 19.048], [7.418, 5.431, 22.656], [2.164, 4.317, 22.946], [3.918, 2.907, 22.46], [0.226, 0.468, 12.263], [9.314, 8.199, 17.43], [2.28, 5.398, 15.188], [9.232, 6.809, 20.546], [7.589, 6.996, 12.383], [3.357, 7.032, 15.815], [3.326, 2.712, 17.222], [2.244, 8.885, 17.325], [1.941, 1.19, 17.16], [3.853, 6.725, 18.459], [0.705, 7.03, 15.446], [5.555, 4.246, 15.47], [4.962, 2.651, 16.13], [9.527, 6.978, 16.207], [7.473, 9.23, 16.376], [0.615, 10.247, 15.321], [3.94, 8.099, 17.094], [6.954, 4.135, 14.488], [0.388, 4.092, 18.923], [7.301, 1.334, 18.88], [0.093, 1.033, 16.506], [2.304, 4.472, 16.977], [6.317, 10.281, 15.2], [3.81, 9.55, 15.598], [9.162, 5.405, 16.94], [1.919, 8.728, 15.016]]}, "run_times": ["melt and quench of 2 cells with the learned potential PET-MAD, 64 runs (170 atoms): 4,254 to 5,451 s each on 4 vCPUs (AMD EPYC).", "r²SCAN relaxation, 128 runs (170 atoms): 150 to 1,060 s each on 16 vCPUs (AMD EPYC, Intel Xeon).", "HSE06 single point, 4 runs (170 atoms): 448 to 1,343 s each on 16 vCPUs (AMD EPYC, Intel Xeon)."]}